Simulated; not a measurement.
{"material": "amorphous Sc₀.₈Nb₀.₂O₁.₇ on 4H-SiC", "family": "amorphous insulators on GaN and silicon carbide", "design": {"channel": "4H-SiC", "host": "Sc", "guest": "Nb", "share": 0.2, "nitrogen": 0}, "what": "one periodic stack of amorphous Sc₀.₈Nb₀.₂O₁.₇ and 4H-SiC(0001), with two interfaces", "formula": "Nb7Sc29C120H24O73Si120", "method": "Quenched from the melt with the learned potential PET-MAD, and partly relaxed in r²SCAN with the channel's inner planes held. The barriers use this stack's line-up, HSE06 edges for the channel, and dielectric-dependent PBE0 edges for the vibrating glass. The channel is two mirrored halves, whose backs are capped with hydrogen and face each other across a gap.", "check_against_measurements": {"summary": "Barriers for holes were compared with 18 photoemission values from three groups, mostly of simple oxides on GaN. A change of insulator within one group's values was 0.63 eV off, against 1.03 eV for predicting no change, but among the metal oxides alone it was hardly better than predicting no change. Barriers for electrons failed the same check (1.6 eV off, no better than no change), and oxynitrides, the interface's own dipole and the other properties are unchecked.", "properties": {"barrier for holes": {"bar": "missed, with an error in a change of 0.63 eV, where 0.5 was allowed and predicting no change gives 1.03", "least_change_taken_as_resolved": "0.65 eV"}}, "failed": {"barrier for electrons": "an error in a change of 1.63 eV, against a bar of 0.50 and 1.60 for predicting no change"}}, "known_limit": "Against 12 measured cases on GaN and SiC, ten of this method's conduction edges were within about 0.8 eV, as often high as low. MgO's was about 3 eV too low, and that of an oxide of Al and Ti 1.5 eV too high. So a change in the barrier for electrons between insulators was no better than predicting none.", "caveats": ["By our own rule, a cell is partly crystallised if its cations' strongest Bragg peak is over half a perfect crystal's. Glassy ones have 0.15 to 0.4 of it, and some lie between.", "The hybrid's gaps of these glasses can miss those of real films by about 2 eV either way. Silica's is 9.9 eV against a measured 8.9 (Afanas'ev and Stesmans, 2000), and MgO's barriers on GaN are 2.3 eV for holes and 0.1 for electrons, against a measured 1.2 and 2.8 (Supardan and colleagues, 2019)."], "quench_ps": 13.8, "partly_crystallised": false, "strongest_bragg_peak_of_the_cations": 0.359, "barriers_ev": {"electrons": 0.565, "holes": 1.871}, "r2scan_gap_at_one_k_point_ev": 2.212, "largest_force_left_ev_angstrom": 0.05, "structure_from_learned_potential": {"lattice_angstrom": [[9.228, 5.328, 0.0], [-9.228, 5.328, 0.0], [0.0, 0.0, 47.152]], "sites_fractional": [["Si", 0.0014, 0.5014, 0.5815], ["Si", 0.1622, 0.8368, 0.5809], ["Si", 0.9972, 0.003, 0.5799], ["Si", 0.1672, 0.333, 0.5814], ["Si", 0.3322, 0.6732, 0.582], ["Si", 0.336, 0.1694, 0.5812], ["Si", 0.5049, 0.5057, 0.5837], ["Si", 0.6658, 0.8354, 0.5813], ["Si", 0.4956, 0.0002, 0.5815], ["Si", 0.666, 0.3356, 0.5817], ["Si", 0.8333, 0.6702, 0.5816], ["Si", 0.8328, 0.1683, 0.581], ["C", 0.1647, 0.6696, 0.5681], ["C", 0.3316, 0.0013, 0.5678], ["C", 0.1681, 0.1682, 0.5681], ["C", 0.3344, 0.5036, 0.5699], ["C", 0.4984, 0.8356, 0.568], ["C", 0.5012, 0.3372, 0.5684], ["C", 0.6674, 0.6694, 0.5681], ["C", 0.8318, 0.0029, 0.5672], ["C", 0.6649, 0.1678, 0.5686], ["C", 0.8338, 0.5017, 0.5689], ["C", 0.9973, 0.836, 0.5675], ["C", 0.0006, 0.3343, 0.568], ["Si", 0.1663, 0.6671, 0.528], ["Si", 0.3332, 0.0002, 0.5278], ["Si", 0.1672, 0.1671, 0.5278], ["Si", 0.3339, 0.5009, 0.5287], ["Si", 0.4995, 0.8336, 0.528], ["Si", 0.5004, 0.3343, 0.5282], ["Si", 0.6666, 0.6669, 0.5281], ["Si", 0.8328, 0.0004, 0.5275], ["Si", 0.6661, 0.1667, 0.5281], ["Si", 0.8332, 0.5002, 0.5282], ["Si", 0.9992, 0.8335, 0.5276], ["Si", 0.0002, 0.3335, 0.5279], ["C", 0.1667, 0.5, 0.5146], ["C", 0.3333, 0.8333, 0.5146], ["C", 0.1667, 1.0, 0.5146], ["C", 0.3333, 0.3333, 0.5146], ["C", 0.5, 0.6667, 0.5146], ["C", 0.5, 0.1667, 0.5146], ["C", 0.6667, 0.5, 0.5146], ["C", 0.8333, 0.8333, 0.5146], ["C", 0.6667, 1.0, 0.5146], ["C", 0.8333, 0.3333, 0.5146], ["C", 0.0, 0.6667, 0.5146], ["C", 0.0, 0.1667, 0.5146], ["Si", 0.1667, 0.5, 0.4744], ["Si", 0.3333, 0.8333, 0.4744], ["Si", 0.1667, 1.0, 0.4744], ["Si", 0.3333, 0.3333, 0.4744], ["Si", 0.5, 0.6667, 0.4744], ["Si", 0.5, 0.1667, 0.4744], ["Si", 0.6667, 0.5, 0.4744], ["Si", 0.8333, 0.8333, 0.4744], ["Si", 0.6667, 1.0, 0.4744], ["Si", 0.8333, 0.3333, 0.4744], ["Si", 0.0, 0.6667, 0.4744], ["Si", 0.0, 0.1667, 0.4744], ["C", 0.1667, 0.6667, 0.461], ["C", 0.3333, 0.0, 0.461], ["C", 0.1667, 0.1667, 0.461], ["C", 0.3333, 0.5, 0.461], ["C", 0.5, 0.8333, 0.461], ["C", 0.5, 0.3333, 0.461], ["C", 0.6667, 0.6667, 0.461], ["C", 0.8333, 0.0, 0.461], ["C", 0.6667, 0.1667, 0.461], ["C", 0.8333, 0.5, 0.461], ["C", 0.0, 0.8333, 0.461], ["C", 0.0, 0.3333, 0.461], ["Si", 0.1667, 0.6667, 0.421], ["Si", 0.3333, 0.0, 0.421], ["Si", 0.1667, 0.1667, 0.421], ["Si", 0.3333, 0.5, 0.421], ["Si", 0.5, 0.8333, 0.421], ["Si", 0.5, 0.3333, 0.421], ["Si", 0.6667, 0.6667, 0.421], ["Si", 0.8333, 0.0, 0.421], ["Si", 0.6667, 0.1667, 0.421], ["Si", 0.8333, 0.5, 0.421], ["Si", 0.0, 0.8333, 0.421], ["Si", 0.0, 0.3333, 0.421], ["C", 1.0, 0.5, 0.4078], ["C", 0.1667, 0.8333, 0.4078], ["C", 0.0, 0.0, 0.4078], ["C", 0.1667, 0.3333, 0.4078], ["C", 0.3333, 0.6667, 0.4078], ["C", 0.3333, 0.1667, 0.4078], ["C", 0.5, 0.5, 0.4078], ["C", 0.6667, 0.8333, 0.4078], ["C", 0.5, 1.0, 0.4078], ["C", 0.6667, 0.3333, 0.4078], ["C", 0.8333, 0.6667, 0.4078], ["C", 0.8333, 0.1667, 0.4078], ["Si", 1.0, 0.5, 0.3676], ["Si", 0.1667, 0.8333, 0.3676], ["Si", 0.0, 0.0, 0.3676], ["Si", 0.1667, 0.3333, 0.3676], ["Si", 0.3333, 0.6667, 0.3676], ["Si", 0.3333, 0.1667, 0.3676], ["Si", 0.5, 0.5, 0.3676], ["Si", 0.6667, 0.8333, 0.3676], ["Si", 0.5, 1.0, 0.3676], ["Si", 0.6667, 0.3333, 0.3676], ["Si", 0.8333, 0.6667, 0.3676], ["Si", 0.8333, 0.1667, 0.3676], ["C", 0.1667, 0.6667, 0.3542], ["C", 0.3333, 0.0, 0.3542], ["C", 0.1667, 0.1667, 0.3542], ["C", 0.3333, 0.5, 0.3542], ["C", 0.5, 0.8333, 0.3542], ["C", 0.5, 0.3333, 0.3542], ["C", 0.6667, 0.6667, 0.3542], ["C", 0.8333, 0.0, 0.3542], ["C", 0.6667, 0.1667, 0.3542], ["C", 0.8333, 0.5, 0.3542], ["C", 0.0, 0.8333, 0.3542], ["C", 0.0, 0.3333, 0.3542], ["H", 0.1667, 0.6667, 0.3315], ["H", 0.3333, 0.0, 0.3315], ["H", 0.1667, 0.1667, 0.3315], ["H", 0.3333, 0.5, 0.3315], ["H", 0.5, 0.8333, 0.3315], ["H", 0.5, 0.3333, 0.3315], ["H", 0.6667, 0.6667, 0.3315], ["H", 0.8333, 0.0, 0.3315], ["H", 0.6667, 0.1667, 0.3315], ["H", 0.8333, 0.5, 0.3315], ["H", 0.0, 0.8333, 0.3315], ["H", 0.0, 0.3333, 0.3315], ["Si", 0.0002, 0.5024, 0.9993], ["Si", 0.1661, 0.8365, 0.0003], ["Si", 0.9994, 0.0023, 0.9993], ["Si", 0.1652, 0.336, 0.9999], ["Si", 0.332, 0.6676, 0.0003], ["Si", 0.3341, 0.1686, 0.0002], ["Si", 0.4987, 0.5018, 0.0009], ["Si", 0.6667, 0.8358, 0.0006], ["Si", 0.5, 0.0032, 0.0003], ["Si", 0.6662, 0.3346, 0.9992], ["Si", 0.8329, 0.6684, 0.9993], ["Si", 0.8334, 0.1689, 0.0002], ["C", 0.1661, 0.6686, 0.013], ["C", 0.3338, 0.0026, 0.0135], ["C", 0.1669, 0.1692, 0.0128], ["C", 0.3314, 0.5014, 0.0136], ["C", 0.4988, 0.8351, 0.0132], ["C", 0.5003, 0.3349, 0.0131], ["C", 0.6663, 0.6686, 0.0133], ["C", 0.8336, 0.0023, 0.0132], ["C", 0.6667, 0.1685, 0.0132], ["C", 0.833, 0.501, 0.0127], ["C", 0.9993, 0.8357, 0.013], ["C", 0.9994, 0.3352, 0.0132], ["Si", 0.1664, 0.6668, 0.0533], ["Si", 0.3335, 0.0005, 0.0535], ["Si", 0.1667, 0.1671, 0.0532], ["Si", 0.3328, 0.5001, 0.0536], ["Si", 0.4997, 0.8336, 0.0534], ["Si", 0.5002, 0.3335, 0.0533], ["Si", 0.6668, 0.667, 0.0534], ["Si", 0.8336, 0.0004, 0.0534], ["Si", 0.6667, 0.1671, 0.0534], ["Si", 0.8333, 0.5001, 0.053], ["Si", 0.9998, 0.8337, 0.0532], ["Si", 0.9999, 0.3337, 0.0533], ["C", 0.1667, 0.5, 0.0666], ["C", 0.3333, 0.8333, 0.0666], ["C", 0.1667, 1.0, 0.0666], ["C", 0.3333, 0.3333, 0.0666], ["C", 0.5, 0.6667, 0.0666], ["C", 0.5, 0.1667, 0.0666], ["C", 0.6667, 0.5, 0.0666], ["C", 0.8333, 0.8333, 0.0666], ["C", 0.6667, 1.0, 0.0666], ["C", 0.8333, 0.3333, 0.0666], ["C", 0.0, 0.6667, 0.0666], ["C", 0.0, 0.1667, 0.0666], ["Si", 0.1667, 0.5, 0.1068], ["Si", 0.3333, 0.8333, 0.1068], ["Si", 0.1667, 1.0, 0.1068], ["Si", 0.3333, 0.3333, 0.1068], ["Si", 0.5, 0.6667, 0.1068], ["Si", 0.5, 0.1667, 0.1068], ["Si", 0.6667, 0.5, 0.1068], ["Si", 0.8333, 0.8333, 0.1068], ["Si", 0.6667, 1.0, 0.1068], ["Si", 0.8333, 0.3333, 0.1068], ["Si", 0.0, 0.6667, 0.1068], ["Si", 0.0, 0.1667, 0.1068], ["C", 0.1667, 0.6667, 0.1202], ["C", 0.3333, 0.0, 0.1202], ["C", 0.1667, 0.1667, 0.1202], ["C", 0.3333, 0.5, 0.1202], ["C", 0.5, 0.8333, 0.1202], ["C", 0.5, 0.3333, 0.1202], ["C", 0.6667, 0.6667, 0.1202], ["C", 0.8333, 0.0, 0.1202], ["C", 0.6667, 0.1667, 0.1202], ["C", 0.8333, 0.5, 0.1202], ["C", 0.0, 0.8333, 0.1202], ["C", 0.0, 0.3333, 0.1202], ["Si", 0.1667, 0.6667, 0.1602], ["Si", 0.3333, 0.0, 0.1602], ["Si", 0.1667, 0.1667, 0.1602], ["Si", 0.3333, 0.5, 0.1602], ["Si", 0.5, 0.8333, 0.1602], ["Si", 0.5, 0.3333, 0.1602], ["Si", 0.6667, 0.6667, 0.1602], ["Si", 0.8333, 0.0, 0.1602], ["Si", 0.6667, 0.1667, 0.1602], ["Si", 0.8333, 0.5, 0.1602], ["Si", 0.0, 0.8333, 0.1602], ["Si", 0.0, 0.3333, 0.1602], ["C", 1.0, 0.5, 0.1734], ["C", 0.1667, 0.8333, 0.1734], ["C", 0.0, 0.0, 0.1734], ["C", 0.1667, 0.3333, 0.1734], ["C", 0.3333, 0.6667, 0.1734], ["C", 0.3333, 0.1667, 0.1734], ["C", 0.5, 0.5, 0.1734], ["C", 0.6667, 0.8333, 0.1734], ["C", 0.5, 1.0, 0.1734], ["C", 0.6667, 0.3333, 0.1734], ["C", 0.8333, 0.6667, 0.1734], ["C", 0.8333, 0.1667, 0.1734], ["Si", 1.0, 0.5, 0.2136], ["Si", 0.1667, 0.8333, 0.2136], ["Si", 0.0, 0.0, 0.2136], ["Si", 0.1667, 0.3333, 0.2136], ["Si", 0.3333, 0.6667, 0.2136], ["Si", 0.3333, 0.1667, 0.2136], ["Si", 0.5, 0.5, 0.2136], ["Si", 0.6667, 0.8333, 0.2136], ["Si", 0.5, 1.0, 0.2136], ["Si", 0.6667, 0.3333, 0.2136], ["Si", 0.8333, 0.6667, 0.2136], ["Si", 0.8333, 0.1667, 0.2136], ["C", 0.1667, 0.6667, 0.227], ["C", 0.3333, 0.0, 0.227], ["C", 0.1667, 0.1667, 0.227], ["C", 0.3333, 0.5, 0.227], ["C", 0.5, 0.8333, 0.227], ["C", 0.5, 0.3333, 0.227], ["C", 0.6667, 0.6667, 0.227], ["C", 0.8333, 0.0, 0.227], ["C", 0.6667, 0.1667, 0.227], ["C", 0.8333, 0.5, 0.227], ["C", 0.0, 0.8333, 0.227], ["C", 0.0, 0.3333, 0.227], ["H", 0.1667, 0.6667, 0.2497], ["H", 0.3333, 0.0, 0.2497], ["H", 0.1667, 0.1667, 0.2497], ["H", 0.3333, 0.5, 0.2497], ["H", 0.5, 0.8333, 0.2497], ["H", 0.5, 0.3333, 0.2497], ["H", 0.6667, 0.6667, 0.2497], ["H", 0.8333, 0.0, 0.2497], ["H", 0.6667, 0.1667, 0.2497], ["H", 0.8333, 0.5, 0.2497], ["H", 0.0, 0.8333, 0.2497], ["H", 0.0, 0.3333, 0.2497], ["O", 0.5024, 0.8353, 0.9189], ["O", 0.4779, 0.3366, 0.9138], ["Sc", 0.9736, 0.849, 0.6435], ["O", 0.6427, 0.6458, 0.9119], ["Sc", 0.4644, 0.8046, 0.8753], ["O", 0.0158, 0.7073, 0.7281], ["O", 0.6629, 0.3244, 0.9644], ["O", 0.6543, 0.1713, 0.6624], ["O", 0.384, 0.9482, 0.7291], ["O", 0.6426, 0.4865, 0.8627], ["O", 0.3269, 0.9966, 0.9175], ["Sc", 0.5215, 0.3875, 0.8268], ["O", 0.3025, 0.7927, 0.856], ["O", 0.7045, 0.4157, 0.8062], ["Sc", 0.152, 0.8035, 0.8814], ["Sc", 0.1464, 0.9876, 0.9367], ["O", 0.8405, 0.6766, 0.6165], ["Sc", 0.1647, 0.512, 0.9338], ["O", 0.5259, 0.5144, 0.6177], ["Sc", 0.0566, 0.8289, 0.8213], ["O", 0.0153, 0.3305, 0.6615], ["O", 0.5275, 0.0251, 0.7849], ["Nb", 0.3001, 0.2862, 0.7688], ["O", 0.1796, 0.2446, 0.802], ["O", 0.7182, 0.556, 0.7472], ["O", 0.096, 0.8145, 0.6685], ["Sc", 0.7316, 0.8741, 0.6917], ["O", 0.4886, 0.4364, 0.7872], ["O", 0.1986, 0.6415, 0.6693], ["Sc", 0.9909, 0.1646, 0.9347], ["O", 0.1072, 0.0938, 0.6646], ["Nb", 0.6901, 0.0919, 0.7617], ["Sc", 0.3919, 0.9776, 0.8308], ["Sc", 0.8354, 0.4892, 0.8655], ["O", 0.6781, 0.0176, 0.7252], ["O", 0.9906, 0.6836, 0.8531], ["O", 0.176, 0.8478, 0.9658], ["Sc", 0.3318, 0.0021, 0.7635], ["O", 0.9378, 0.8141, 0.7825], ["Sc", 0.0268, 0.6364, 0.6881], ["O", 0.4867, 0.9994, 0.6169], ["Sc", 0.8352, 0.6768, 0.9242], ["O", 0.4913, 0.641, 0.8646], ["O", 0.3566, 0.348, 0.8587], ["Sc", 0.2162, 0.1519, 0.8397], ["O", 0.5012, 0.0067, 0.9649], ["O", 0.0187, 0.8368, 0.91], ["O", 0.8325, 0.1681, 0.965], ["Nb", 0.4884, 0.1926, 0.6452], ["O", 0.3317, 0.6669, 0.9649], ["O", 0.3379, 0.1705, 0.9649], ["O", 0.0148, 0.9933, 0.8258], ["Sc", 0.7524, 0.1387, 0.879], ["Sc", 0.5159, 0.0097, 0.698], ["Nb", 0.6397, 0.3865, 0.7693], ["O", 0.9945, 0.3419, 0.9185], ["O", 0.8389, 0.3161, 0.8598], ["Sc", 0.8357, 0.365, 0.9368], ["O", 0.2487, 0.3721, 0.7445], ["O", 0.4059, 0.1788, 0.8226], ["O", 0.8337, 0.0321, 0.6639], ["Sc", 0.5191, 0.6698, 0.9401], ["O", 0.5247, 0.3504, 0.665], ["O", 0.8319, 0.0769, 0.7801], ["Sc", 0.1795, 0.5049, 0.6393], ["O", 0.8323, 0.1688, 0.6164], ["Sc", 0.6709, 0.0045, 0.939], ["O", 0.7431, 0.29, 0.7562], ["Sc", 0.838, 0.3444, 0.645], ["O", 0.0067, 0.4907, 0.6165], ["O", 0.8449, 0.5053, 0.667], ["O", 0.7766, 0.7427, 0.6684], ["Sc", 0.2729, 0.8293, 0.646], ["Nb", 0.8848, 0.7427, 0.7457], ["O", 0.1638, 0.3403, 0.9647], ["O", 0.6681, 0.1769, 0.9165], ["O", 0.8412, 0.5075, 0.9087], ["Nb", 0.0139, 0.1608, 0.6451], ["O", 0.6606, 0.8401, 0.9658], ["Sc", 0.0025, 0.0467, 0.787], ["O", 0.1508, 0.844, 0.6154], ["O", 0.6652, 0.8465, 0.6152], ["O", 0.5778, 0.999, 0.8575], ["O", 0.8359, 0.862, 0.7274], ["O", 0.6681, 0.3352, 0.6175], ["Sc", 0.3275, 0.3324, 0.9398], ["O", 0.3189, 0.6836, 0.6169], ["O", 0.1976, 0.6852, 0.9124], ["O", 0.3781, 0.0247, 0.6676], ["Sc", 0.6818, 0.5501, 0.6466], ["O", 0.8197, 0.0403, 0.9102], ["O", 0.1754, 0.0745, 0.7618], ["Sc", 0.3272, 0.837, 0.9396], ["O", 0.1631, 0.1675, 0.9193], ["O", 0.8313, 0.6689, 0.9653], ["Nb", 0.4922, 0.4923, 0.8843], ["O", 0.458, 0.2308, 0.7563], ["O", 0.5495, 0.8701, 0.6753], ["Sc", 0.498, 0.1822, 0.9336], ["O", 0.2115, 0.971, 0.8536], ["O", 0.9924, 0.0099, 0.6148], ["O", 0.0033, 0.0118, 0.9647], ["O", 0.3534, 0.174, 0.616], ["O", 0.0045, 0.4989, 0.9646], ["O", 0.1601, 0.3224, 0.6167], ["Sc", 0.6517, 0.9872, 0.6394], ["O", 0.3486, 0.5047, 0.9165], ["O", 0.2379, 0.8843, 0.8], ["O", 0.4863, 0.5011, 0.9664]]}, "structure_after_r2scan": {"lattice_angstrom": [[9.228, 5.328, 0.0], [-9.228, 5.328, 0.0], [0.0, 0.0, 47.152]], "sites_fractional": [["Si", 0.0015, 0.4994, 0.5811], ["Si", 0.1619, 0.8339, 0.5803], ["Si", 0.9996, 0.002, 0.5804], ["Si", 0.1675, 0.3321, 0.5809], ["Si", 0.332, 0.6712, 0.5817], ["Si", 0.3368, 0.1668, 0.5811], ["Si", 0.5033, 0.5026, 0.5831], ["Si", 0.6669, 0.8329, 0.5808], ["Si", 0.4972, 0.9984, 0.5814], ["Si", 0.6659, 0.3332, 0.5815], ["Si", 0.8318, 0.6663, 0.5807], ["Si", 0.8332, 0.1662, 0.581], ["C", 0.1648, 0.6675, 0.5677], ["C", 0.3323, 0.999, 0.5677], ["C", 0.1692, 0.167, 0.5682], ["C", 0.3342, 0.5022, 0.5695], ["C", 0.4994, 0.8338, 0.568], ["C", 0.5011, 0.3349, 0.5682], ["C", 0.6665, 0.6667, 0.5677], ["C", 0.8336, 0.0013, 0.5675], ["C", 0.6655, 0.1663, 0.5685], ["C", 0.8336, 0.499, 0.5686], ["C", 0.9967, 0.8342, 0.5674], ["C", 0.0005, 0.3324, 0.5678], ["Si", 0.1663, 0.6666, 0.5278], ["Si", 0.3334, 0.9997, 0.5278], ["Si", 0.1673, 0.1667, 0.5279], ["Si", 0.3338, 0.5007, 0.5286], ["Si", 0.4995, 0.8332, 0.528], ["Si", 0.5004, 0.3338, 0.5281], ["Si", 0.6664, 0.6664, 0.528], ["Si", 0.8334, 0.0002, 0.5277], ["Si", 0.6662, 0.1664, 0.5281], ["Si", 0.8332, 0.4996, 0.5281], ["Si", 0.9989, 0.8334, 0.5276], ["Si", 1.0, 0.333, 0.5278], ["C", 0.1667, 0.5, 0.5146], ["C", 0.3333, 0.8333, 0.5146], ["C", 0.1667, 1.0, 0.5146], ["C", 0.3333, 0.3333, 0.5146], ["C", 0.5, 0.6667, 0.5146], ["C", 0.5, 0.1667, 0.5146], ["C", 0.6667, 0.5, 0.5146], ["C", 0.8333, 0.8333, 0.5146], ["C", 0.6667, 1.0, 0.5146], ["C", 0.8333, 0.3333, 0.5146], ["C", 0.0, 0.6667, 0.5146], ["C", 0.0, 0.1667, 0.5146], ["Si", 0.1667, 0.5, 0.4744], ["Si", 0.3333, 0.8333, 0.4744], ["Si", 0.1667, 1.0, 0.4744], ["Si", 0.3333, 0.3333, 0.4744], ["Si", 0.5, 0.6667, 0.4744], ["Si", 0.5, 0.1667, 0.4744], ["Si", 0.6667, 0.5, 0.4744], ["Si", 0.8333, 0.8333, 0.4744], ["Si", 0.6667, 1.0, 0.4744], ["Si", 0.8333, 0.3333, 0.4744], ["Si", 0.0, 0.6667, 0.4744], ["Si", 0.0, 0.1667, 0.4744], ["C", 0.1667, 0.6667, 0.461], ["C", 0.3333, 0.0, 0.461], ["C", 0.1667, 0.1667, 0.461], ["C", 0.3333, 0.5, 0.461], ["C", 0.5, 0.8333, 0.461], ["C", 0.5, 0.3333, 0.461], ["C", 0.6667, 0.6667, 0.461], ["C", 0.8333, 0.0, 0.461], ["C", 0.6667, 0.1667, 0.461], ["C", 0.8333, 0.5, 0.461], ["C", 0.0, 0.8333, 0.461], ["C", 0.0, 0.3333, 0.461], ["Si", 0.1667, 0.6667, 0.421], ["Si", 0.3333, 0.0, 0.421], ["Si", 0.1667, 0.1667, 0.421], ["Si", 0.3333, 0.5, 0.421], ["Si", 0.5, 0.8333, 0.421], ["Si", 0.5, 0.3333, 0.421], ["Si", 0.6667, 0.6667, 0.421], ["Si", 0.8333, 0.0, 0.421], ["Si", 0.6667, 0.1667, 0.421], ["Si", 0.8333, 0.5, 0.421], ["Si", 0.0, 0.8333, 0.421], ["Si", 0.0, 0.3333, 0.421], ["C", 1.0, 0.5, 0.4078], ["C", 0.1667, 0.8333, 0.4078], ["C", 0.0, 0.0, 0.4078], ["C", 0.1667, 0.3333, 0.4078], ["C", 0.3333, 0.6667, 0.4078], ["C", 0.3333, 0.1667, 0.4078], ["C", 0.5, 0.5, 0.4078], ["C", 0.6667, 0.8333, 0.4078], ["C", 0.5, 1.0, 0.4078], ["C", 0.6667, 0.3333, 0.4078], ["C", 0.8333, 0.6667, 0.4078], ["C", 0.8333, 0.1667, 0.4078], ["Si", 1.0, 0.5, 0.3676], ["Si", 0.1667, 0.8333, 0.3676], ["Si", 0.0, 0.0, 0.3676], ["Si", 0.1667, 0.3333, 0.3676], ["Si", 0.3333, 0.6667, 0.3676], ["Si", 0.3333, 0.1667, 0.3676], ["Si", 0.5, 0.5, 0.3676], ["Si", 0.6667, 0.8333, 0.3676], ["Si", 0.5, 1.0, 0.3676], ["Si", 0.6667, 0.3333, 0.3676], ["Si", 0.8333, 0.6667, 0.3676], ["Si", 0.8333, 0.1667, 0.3676], ["C", 0.1667, 0.6667, 0.3542], ["C", 0.3333, 0.0, 0.3542], ["C", 0.1667, 0.1667, 0.3542], ["C", 0.3333, 0.5, 0.3542], ["C", 0.5, 0.8333, 0.3542], ["C", 0.5, 0.3333, 0.3542], ["C", 0.6667, 0.6667, 0.3542], ["C", 0.8333, 0.0, 0.3542], ["C", 0.6667, 0.1667, 0.3542], ["C", 0.8333, 0.5, 0.3542], ["C", 0.0, 0.8333, 0.3542], ["C", 0.0, 0.3333, 0.3542], ["H", 0.1667, 0.6667, 0.3315], ["H", 0.3333, 0.0, 0.3315], ["H", 0.1667, 0.1667, 0.3315], ["H", 0.3333, 0.5, 0.3315], ["H", 0.5, 0.8333, 0.3315], ["H", 0.5, 0.3333, 0.3315], ["H", 0.6667, 0.6667, 0.3315], ["H", 0.8333, 0.0, 0.3315], ["H", 0.6667, 0.1667, 0.3315], ["H", 0.8333, 0.5, 0.3315], ["H", 0.0, 0.8333, 0.3315], ["H", 0.0, 0.3333, 0.3315], ["Si", 0.0005, 0.4996, 0.9994], ["Si", 0.1662, 0.8334, 0.0003], ["Si", 0.9996, 0.9992, 0.9994], ["Si", 0.1656, 0.333, 0.0001], ["Si", 0.3325, 0.6645, 0.0005], ["Si", 0.3342, 0.1655, 0.0003], ["Si", 0.499, 0.4987, 0.0009], ["Si", 0.6669, 0.8327, 0.0007], ["Si", 0.5003, 0.0005, 0.0004], ["Si", 0.6665, 0.3319, 0.9992], ["Si", 0.833, 0.6658, 0.9992], ["Si", 0.8335, 0.1661, 0.0003], ["C", 0.1664, 0.6661, 0.0129], ["C", 0.3339, 0.9999, 0.0135], ["C", 0.1671, 0.1665, 0.0128], ["C", 0.3319, 0.4988, 0.0137], ["C", 0.4992, 0.8327, 0.0132], ["C", 0.5006, 0.3324, 0.0131], ["C", 0.6665, 0.6659, 0.0133], ["C", 0.8338, 0.9997, 0.0132], ["C", 0.667, 0.1661, 0.0132], ["C", 0.8333, 0.4988, 0.0125], ["C", 0.9995, 0.833, 0.013], ["C", 0.9997, 0.3328, 0.0131], ["Si", 0.1663, 0.6663, 0.0532], ["Si", 0.3335, 0.0001, 0.0535], ["Si", 0.1667, 0.1666, 0.0531], ["Si", 0.3327, 0.4997, 0.0535], ["Si", 0.4996, 0.8332, 0.0534], ["Si", 0.5003, 0.3331, 0.0533], ["Si", 0.6668, 0.6665, 0.0533], ["Si", 0.8335, 0.9999, 0.0533], ["Si", 0.6667, 0.1666, 0.0533], ["Si", 0.8332, 0.4996, 0.0529], ["Si", 0.9997, 0.8333, 0.0531], ["Si", 0.9998, 0.3332, 0.0533], ["C", 0.1667, 0.5, 0.0666], ["C", 0.3333, 0.8333, 0.0666], ["C", 0.1667, 1.0, 0.0666], ["C", 0.3333, 0.3333, 0.0666], ["C", 0.5, 0.6667, 0.0666], ["C", 0.5, 0.1667, 0.0666], ["C", 0.6667, 0.5, 0.0666], ["C", 0.8333, 0.8333, 0.0666], ["C", 0.6667, 1.0, 0.0666], ["C", 0.8333, 0.3333, 0.0666], ["C", 0.0, 0.6667, 0.0666], ["C", 0.0, 0.1667, 0.0666], ["Si", 0.1667, 0.5, 0.1068], ["Si", 0.3333, 0.8333, 0.1068], ["Si", 0.1667, 1.0, 0.1068], ["Si", 0.3333, 0.3333, 0.1068], ["Si", 0.5, 0.6667, 0.1068], ["Si", 0.5, 0.1667, 0.1068], ["Si", 0.6667, 0.5, 0.1068], ["Si", 0.8333, 0.8333, 0.1068], ["Si", 0.6667, 1.0, 0.1068], ["Si", 0.8333, 0.3333, 0.1068], ["Si", 0.0, 0.6667, 0.1068], ["Si", 0.0, 0.1667, 0.1068], ["C", 0.1667, 0.6667, 0.1202], ["C", 0.3333, 0.0, 0.1202], ["C", 0.1667, 0.1667, 0.1202], ["C", 0.3333, 0.5, 0.1202], ["C", 0.5, 0.8333, 0.1202], ["C", 0.5, 0.3333, 0.1202], ["C", 0.6667, 0.6667, 0.1202], ["C", 0.8333, 0.0, 0.1202], ["C", 0.6667, 0.1667, 0.1202], ["C", 0.8333, 0.5, 0.1202], ["C", 0.0, 0.8333, 0.1202], ["C", 0.0, 0.3333, 0.1202], ["Si", 0.1667, 0.6667, 0.1602], ["Si", 0.3333, 0.0, 0.1602], ["Si", 0.1667, 0.1667, 0.1602], ["Si", 0.3333, 0.5, 0.1602], ["Si", 0.5, 0.8333, 0.1602], ["Si", 0.5, 0.3333, 0.1602], ["Si", 0.6667, 0.6667, 0.1602], ["Si", 0.8333, 0.0, 0.1602], ["Si", 0.6667, 0.1667, 0.1602], ["Si", 0.8333, 0.5, 0.1602], ["Si", 0.0, 0.8333, 0.1602], ["Si", 0.0, 0.3333, 0.1602], ["C", 1.0, 0.5, 0.1734], ["C", 0.1667, 0.8333, 0.1734], ["C", 0.0, 0.0, 0.1734], ["C", 0.1667, 0.3333, 0.1734], ["C", 0.3333, 0.6667, 0.1734], ["C", 0.3333, 0.1667, 0.1734], ["C", 0.5, 0.5, 0.1734], ["C", 0.6667, 0.8333, 0.1734], ["C", 0.5, 1.0, 0.1734], ["C", 0.6667, 0.3333, 0.1734], ["C", 0.8333, 0.6667, 0.1734], ["C", 0.8333, 0.1667, 0.1734], ["Si", 1.0, 0.5, 0.2136], ["Si", 0.1667, 0.8333, 0.2136], ["Si", 0.0, 0.0, 0.2136], ["Si", 0.1667, 0.3333, 0.2136], ["Si", 0.3333, 0.6667, 0.2136], ["Si", 0.3333, 0.1667, 0.2136], ["Si", 0.5, 0.5, 0.2136], ["Si", 0.6667, 0.8333, 0.2136], ["Si", 0.5, 1.0, 0.2136], ["Si", 0.6667, 0.3333, 0.2136], ["Si", 0.8333, 0.6667, 0.2136], ["Si", 0.8333, 0.1667, 0.2136], ["C", 0.1667, 0.6667, 0.227], ["C", 0.3333, 0.0, 0.227], ["C", 0.1667, 0.1667, 0.227], ["C", 0.3333, 0.5, 0.227], ["C", 0.5, 0.8333, 0.227], ["C", 0.5, 0.3333, 0.227], ["C", 0.6667, 0.6667, 0.227], ["C", 0.8333, 0.0, 0.227], ["C", 0.6667, 0.1667, 0.227], ["C", 0.8333, 0.5, 0.227], ["C", 0.0, 0.8333, 0.227], ["C", 0.0, 0.3333, 0.227], ["H", 0.1667, 0.6667, 0.2497], ["H", 0.3333, 0.0, 0.2497], ["H", 0.1667, 0.1667, 0.2497], ["H", 0.3333, 0.5, 0.2497], ["H", 0.5, 0.8333, 0.2497], ["H", 0.5, 0.3333, 0.2497], ["H", 0.6667, 0.6667, 0.2497], ["H", 0.8333, 0.0, 0.2497], ["H", 0.6667, 0.1667, 0.2497], ["H", 0.8333, 0.5, 0.2497], ["H", 0.0, 0.8333, 0.2497], ["H", 0.0, 0.3333, 0.2497], ["O", 0.5039, 0.8281, 0.9191], ["O", 0.4789, 0.3279, 0.9141], ["Sc", 0.9494, 0.8318, 0.6421], ["O", 0.6441, 0.6376, 0.9119], ["Sc", 0.4698, 0.7912, 0.8758], ["O", 0.0243, 0.7032, 0.7282], ["O", 0.6636, 0.3198, 0.9644], ["O", 0.6578, 0.1628, 0.6623], ["O", 0.3923, 0.9369, 0.7293], ["O", 0.6471, 0.4744, 0.8634], ["O", 0.3274, 0.9886, 0.9177], ["Sc", 0.5262, 0.3719, 0.8281], ["O", 0.3073, 0.7791, 0.857], ["O", 0.7111, 0.3959, 0.8082], ["Sc", 0.1559, 0.793, 0.8825], ["Sc", 0.1471, 0.9809, 0.937], ["O", 0.8327, 0.6648, 0.6156], ["Sc", 0.1655, 0.5038, 0.9346], ["O", 0.52, 0.5072, 0.6172], ["Sc", 0.0616, 0.8132, 0.8222], ["O", 0.0139, 0.3285, 0.661], ["O", 0.5268, 0.9978, 0.7854], ["Nb", 0.3094, 0.2677, 0.7697], ["O", 0.1858, 0.2291, 0.8024], ["O", 0.7318, 0.5307, 0.7487], ["O", 0.0827, 0.8129, 0.6673], ["Sc", 0.7327, 0.8601, 0.6919], ["O", 0.498, 0.4182, 0.7878], ["O", 0.1929, 0.6421, 0.6686], ["Sc", 0.9921, 0.1576, 0.9354], ["O", 0.1561, 0.1531, 0.6663], ["Nb", 0.6894, 0.0639, 0.7623], ["Sc", 0.3964, 0.9609, 0.8315], ["Sc", 0.8397, 0.4766, 0.8664], ["O", 0.6815, 0.9995, 0.7249], ["O", 0.9963, 0.6697, 0.854], ["O", 0.1761, 0.8423, 0.9657], ["Sc", 0.3329, 0.9802, 0.7641], ["O", 0.9435, 0.7994, 0.7835], ["Sc", 0.0217, 0.6353, 0.6872], ["O", 0.4938, 0.998, 0.6168], ["Sc", 0.838, 0.6696, 0.9243], ["O", 0.4965, 0.6282, 0.8638], ["O", 0.3627, 0.3354, 0.8587], ["Sc", 0.2212, 0.1376, 0.8408], ["O", 0.5016, 0.002, 0.9649], ["O", 0.0215, 0.8295, 0.9099], ["O", 0.8329, 0.164, 0.965], ["Nb", 0.4878, 0.1805, 0.645], ["O", 0.333, 0.6615, 0.965], ["O", 0.3376, 0.1648, 0.9649], ["O", 0.0221, 0.9791, 0.8268], ["Sc", 0.7536, 0.1277, 0.8799], ["Sc", 0.5219, 0.0006, 0.6978], ["Nb", 0.6469, 0.364, 0.7715], ["O", 0.9961, 0.3345, 0.9187], ["O", 0.8419, 0.3032, 0.8599], ["Sc", 0.8368, 0.3567, 0.9374], ["O", 0.2665, 0.3545, 0.7442], ["O", 0.4094, 0.1632, 0.8227], ["O", 0.8525, 0.0109, 0.6631], ["Sc", 0.5211, 0.6631, 0.9405], ["O", 0.5231, 0.3371, 0.6651], ["O", 0.8317, 0.0473, 0.78], ["Sc", 0.1791, 0.504, 0.6392], ["O", 0.8316, 0.165, 0.6163], ["Sc", 0.6713, 0.9974, 0.9396], ["O", 0.7448, 0.2621, 0.7584], ["Sc", 0.8386, 0.3396, 0.6443], ["O", 0.007, 0.4884, 0.6161], ["O", 0.8433, 0.4996, 0.6661], ["O", 0.7623, 0.7223, 0.6678], ["Sc", 0.2647, 0.8256, 0.6452], ["Nb", 0.8884, 0.7249, 0.747], ["O", 0.1649, 0.3349, 0.9647], ["O", 0.6683, 0.1686, 0.9166], ["O", 0.8445, 0.4998, 0.9092], ["Nb", 0.0296, 0.1663, 0.6461], ["O", 0.6611, 0.8343, 0.9658], ["Sc", 0.0101, 0.032, 0.7881], ["O", 0.1467, 0.8375, 0.6145], ["O", 0.6704, 0.8413, 0.6149], ["O", 0.5816, 0.9857, 0.8579], ["O", 0.8314, 0.8342, 0.7276], ["O", 0.6674, 0.3311, 0.6173], ["Sc", 0.3289, 0.326, 0.9402], ["O", 0.3171, 0.6802, 0.6165], ["O", 0.1989, 0.6769, 0.9131], ["O", 0.3794, 0.0136, 0.6679], ["Sc", 0.6717, 0.5329, 0.6457], ["O", 0.8203, 0.0308, 0.9107], ["O", 0.1808, 0.0562, 0.7626], ["Sc", 0.3279, 0.8298, 0.9402], ["O", 0.1641, 0.1615, 0.9193], ["O", 0.8312, 0.6655, 0.9651], ["Nb", 0.4961, 0.4826, 0.8849], ["O", 0.4643, 0.2092, 0.7579], ["O", 0.5599, 0.8653, 0.6749], ["Sc", 0.4991, 0.1739, 0.9345], ["O", 0.2183, 0.957, 0.8538], ["O", 0.0025, 0.0103, 0.6157], ["O", 0.004, 0.0064, 0.9647], ["O", 0.356, 0.1667, 0.6158], ["O", 0.0051, 0.494, 0.9645], ["O", 0.1617, 0.3243, 0.6162], ["Sc", 0.6618, 0.9825, 0.6394], ["O", 0.3512, 0.498, 0.9163], ["O", 0.241, 0.8646, 0.8008], ["O", 0.4866, 0.4952, 0.9664]]}, "definitions": "The barrier for holes is the channel's valence edge less the insulator's, and that for electrons is the insulator's conduction edge less the channel's. By our own rule, the glass's valence edge passes over one filled level for every 20 anions, which in oxides usually puts it 0.2 to 0.7 eV under the highest, and with nitrogen can put it further. Its conduction edge passes over up to as many empty levels that are spread over fewer than ten atoms.", "run_times": ["r²SCAN and HSE06 on the channel's crystal (8 atoms): 8 s on 16 vCPUs (Intel Xeon).", "melt, quench and vibrations of the glass with PET-MAD, 6 runs (108 atoms): 2,754 to 2,903 s each on 4 vCPUs (AMD EPYC).", "r²SCAN relaxation of the glass in the DFT code, 6 runs (108 atoms): 147 to 1,071 s each on 16 vCPUs (AMD EPYC, Intel Xeon).", "levels of the glass in the DFT code, once with HSE06 and twice with dielectric-dependent PBE0, 6 runs (108 atoms): 247 to 573 s each on 16 vCPUs (AMD EPYC, Intel Xeon).", "melt and quench of the insulator on the channel with PET-MAD, 10 runs (277 atoms): 581 to 1,814 s each on 16 vCPUs (AMD EPYC, Intel Xeon).", "r²SCAN relaxation of the stack in the DFT code, 10 runs (373 atoms): 187 to 442 s each on 16 vCPUs (Intel Xeon)."]}